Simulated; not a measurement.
{"formula": "PbAlO(BO3)", "space_group": "Pnma", "property": "electric field gradients and quadrupole couplings", "method": {"name": "r²SCAN", "program": "dft", "known_error": "In our tests on 74 crystals, 83 quadrupole couplings of various elements lay typically 10% from the measured ones, and within 25% four times in five, though small ones can be far off."}, "notes": ["The gradients are for atoms at rest. Vzz is the tensor's principal value of largest size. A coupling is the size of eQVzz/h, for the isotope's tabulated quadrupole moment Q (Stone, IAEA, INDC(NDS)-0833, 2021). A site's number counts its element's sites in the structure's order.", "Spin–orbit coupling is left out, which can move the gradients at and beside Pb. In our tests it moved some heavy elements' by next to nothing, and Bi's in Bi₂Se₃ by over half.", "We haven't compared a gradient at Pb with measurement, so the known error doesn't cover it.", "The remaining notes are on the crystal's structure and ground state.", "The gap in r²SCAN is typically 20 to 30% too narrow, by our tests.", "With spin–orbit coupling a gap in r²SCAN is usually too narrow, so it needn't be nearer the real one than the gap without."], "caution": "Some of these results are doubtful; see the notes after them.", "values": {"sites": {"Pb": {"Vzz_1e21_V_per_m2": -28.3, "asymmetry": 0.92}, "Al": {"Vzz_1e21_V_per_m2": -3.5, "asymmetry": 0.62, "Vzz_axis": "towards a neighbouring O", "isotope": "27Al", "quadrupole_coupling_size_MHz": 12.4, "highest_NQR_line_MHz": 3.49}, "B": {"Vzz_1e21_V_per_m2": 2.57, "asymmetry": 0.1, "isotope": "11B", "quadrupole_coupling_size_MHz": 2.53, "highest_NQR_line_MHz": 1.26}, "O1": {"Vzz_1e21_V_per_m2": 6.26, "asymmetry": 0.03, "isotope": "17O", "quadrupole_coupling_size_MHz": 3.88, "highest_NQR_line_MHz": 1.16}, "O2": {"Vzz_1e21_V_per_m2": -0.94, "asymmetry": 0.19, "isotope": "17O", "quadrupole_coupling_size_MHz": 0.582, "highest_NQR_line_MHz": 0.173}, "O3": {"Vzz_1e21_V_per_m2": -5.93, "asymmetry": 0.85, "isotope": "17O", "quadrupole_coupling_size_MHz": 3.67, "highest_NQR_line_MHz": 0.996}}}, "structure": {"cell": {"a": 7.026, "b": 5.747, "c": 8.044}, "sites": [["Pb", "4c", 0.0688, 0.25, 0.362], ["Al", "4a", 0, 0, 0], ["B", "4c", 0.271, 0.25, 0.7571], ["O", "4c", 0.1642, 0.25, 0.9005], ["O", "4c", 0.4022, 0.25, 0.3888], ["O", "8d", 0.1729, 0.5437, 0.1842]], "relaxed_in": "r²SCAN", "starting_structure": "a measured one from the Crystallography Open Database"}, "ground_state": {"method": "r²SCAN", "program": "dft", "energy_above_hull_meV_per_atom": 0, "magnetic_order": "none"}, "notes_on_the_results": {"notes": ["By Löwdin's projections, Al's p orbital along the axis of Vzz holds 0.44 electrons, and the two across it 0.41 each on average. These counts move charge from anions to cations, so they compare only between sites with like neighbours, and to about 0.03 electron. In our tests an imbalance of under 0.2 electron followed the gradient poorly.", "Where the asymmetry is near 1, Vzz's sign and axis say little."]}, "run_times": {"this_property": ["r²SCAN single point with electric field gradients (28 atoms, 120 k-points): 8 s on 16 vCPUs (AMD EPYC).", "r²SCAN single point (28 atoms, 120 k-points): 10 s on 16 vCPUs (AMD EPYC).", "Together these used 4.8 vCPU-minutes."]}}